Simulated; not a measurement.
{"formula": "C12H17NO4", "space_group": "C2/c", "property": "orbital make-up of the electronic states", "method": {"name": "r²SCAN+rVV10, with Löwdin's projections of the states", "program": "our DFT code", "known_error": "In our tests on 61 crystals, our DFT code and VASP agreed within 0.05 eV on a centre and 1 point on a share nine times in ten, but another choice of orbitals often changes a share by 10 to 60% of itself, and typically moves a centre by 0.1 eV, or by 0.3 for an early metal's d and 0.7 for a metal's p."}, "notes": ["Our DFT code projects the states on free atoms' orbitals, made orthogonal by Löwdin's method, and our own script averages over energy, so counts and shares are approximate.", "A shell's centre is the mean energy of the middle 80% of its filled states, over all its element's atoms, and its marks are the means around their 10% and 90% points. Its count includes its share of the bonds, so a formally empty shell has one too.", "What a shell has below the lowest energy that is counted, as in the 2s bands of N, O and F, is left out, so its count can be short.", "Energies are from the valence-band top, and states are counted down to −12 eV. A shell may have gaps between its marks, so its centre is a mean and needn't be a level. Weight in a distant band can pull a mark far out, and the centre too.", "The shares of the highest filled and the lowest empty state are means over any states that are degenerate with them. Those within 0.3 eV can differ, since a flatter band nearby can outweigh that state.", "The rest of the states lies in shells that aren't named, such as most elements' outer s, or in no orbital, as between the atoms.", "The remaining notes are on the crystal's structure and ground state.", "The gap in r²SCAN+rVV10 is typically 20 to 30% too narrow, by our tests."], "values": {"filled_shells": {"C 2p": {"electrons_per_atom": 2.8, "centre_eV": -4.56, "lower_mark_eV": -8.4, "upper_mark_eV": -1.2}, "H 1s": {"electrons_per_atom": 0.6, "centre_eV": -5.09, "lower_mark_eV": -9.0, "upper_mark_eV": -3.1}, "O 2p": {"electrons_per_atom": 4.7, "centre_eV": -2.61, "lower_mark_eV": -6.8, "upper_mark_eV": -0.1}, "N 2p": {"electrons_per_atom": 2.4, "centre_eV": -5.72, "lower_mark_eV": -7.2, "upper_mark_eV": -3.4}}, "shares_within_0.3_eV_of_the_valence_band_top_percent": {"O 2p": 87, "C 2p": 9, "H 1s": 1, "the rest": 3}, "shares_within_0.3_eV_of_the_conduction_band_bottom_percent": {"C 2p": 75, "O 2p": 20, "H 1s": 1, "the rest": 4}, "shares_of_the_highest_filled_state_percent": {"O 2p": 89, "C 2p": 8, "the rest": 2}, "shares_of_the_lowest_empty_state_percent": {"C 2p": 75, "O 2p": 20, "H 1s": 1, "the rest": 4}}, "structure": {"cell": {"a": 15.38, "b": 9.029, "c": 11.36, "beta": 131.97}, "sites": [["C", "8f", 0.0181, 0.1158, 0.9373], ["C", "8f", 0.0539, 0.4458, 0.2062], ["C", "8f", 0.092, 0.2539, 0.3867], ["C", "8f", 0.0929, 0.0528, 0.6523], ["C", "8f", 0.1104, 0.0632, 0.0885], ["C", "8f", 0.1939, 0.1071, 0.8166], ["H", "4c", 0.25, 0.25, 0], ["H", "8f", 0.0149, 0.4855, 0.8933], ["H", "8f", 0.0322, 0.2047, 0.8877], ["H", "8f", 0.0501, 0.1799, 0.4111], ["H", "8f", 0.0923, 0.3752, 0.1735], ["H", "8f", 0.1203, 0.4858, 0.8081], ["H", "8f", 0.133, 0.1901, 0.3536], ["H", "8f", 0.1548, 0.3253, 0.4878], ["H", "8f", 0.1971, 0.1108, 0.1583], ["O", "8f", 0.1733, 0.2237, 0.8602], ["O", "8f", 0.2118, 0.46, 0.1003], ["N", "4e", 0, 0.3498, 0.25]], "relaxed_in": "r²SCAN+rVV10", "starting_structure": "a measured one from the Crystallography Open Database"}, "ground_state": {"method": "r²SCAN+rVV10", "program": "our DFT code", "energy_above_hull_meV_per_atom": 145, "magnetic_order": "none"}, "notes_on_the_results": {"notes": ["The remaining notes are on the crystal's structure and ground state.", "Its volume ends 6% smaller than in the measured structure from which it began. The calculation leaves out thermal and zero-point expansion."]}, "run_times": {"this_property": ["Our DFT code, r²SCAN+rVV10 single point with density of states (68 atoms, 4×4×4 k-mesh, 8×8×8 k-mesh for the density of states): 1.9 min on 16 vCPUs (AMD EPYC)."]}}